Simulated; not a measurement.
{"formula": "SnSO4", "space_group": "Pnma", "property": "band gap", "method": {"name": "HSE06, without phonons or spin–orbit coupling, but for the values that name the coupling", "program": "dft"}, "notes": ["HSE06's band edges were sought on its k-mesh, at points where the ground state's bands lie at or near their edges, and where its own levels pointed to a narrower gap. So a place that symmetry doesn't fix is usually taken from those bands, and is only rough.", "The change that spin–orbit coupling makes to the gap is from HSE06 made self-consistent with it.", "Coordinates of k are in the reciprocal axes of the conventional cell."], "values": {"band_gap_eV": 5.27, "gap_type": "indirect", "valence_top_at": "near k = (0, 0.31, 0)", "conduction_bottom_at": "zone-boundary point k = (0, 0.5, 0.5)", "least_direct_gap_eV": 5.41, "least_direct_gap_at": "zone-boundary point k = (0, 0.5, 0.5)", "band_gap_with_spin_orbit_eV": 5.23, "least_direct_gap_with_spin_orbit_eV": 5.38}, "structure": {"cell": {"a": 8.75, "b": 5.339, "c": 7.093}, "sites": [["Sn", "4c", 0.2153, 0.25, 0.2167], ["S", "4c", 0.0775, 0.25, 0.6767], ["O", "4c", 0.2014, 0.25, 0.5317], ["O", "4c", 0.4244, 0.25, 0.9036], ["O", "8d", 0.1002, 0.0229, 0.7963]], "relaxed_in": "r²SCAN+rVV10", "starting_structure": "a calculated one from the Materials Project"}, "ground_state": {"method": "r²SCAN+rVV10", "program": "dft", "energy_above_hull_meV_per_atom": 54, "band_gap_eV": 4.46, "band_gap_with_spin_orbit_eV": 4.42, "magnetic_order": "none"}, "notes_on_the_results": {"notes": ["The remaining notes are on the crystal's structure and ground state.", "The crystal's relaxation began in space group P2_1/c with 24 atoms in the primitive cell, and ended within 0.03 Å of the higher symmetry of space group Pnma."], "on_the_method": {"known_error": "In our tests on crystals other than halides to which it gave 4 to 6 eV, HSE06 missed 14 measured band gaps by 0.4 eV on average, nearly always too narrow, and 28 edges of absorption by as much, either way."}}, "run_times": {"this_property": ["HSE06 single point with band energies, 2 runs (24 atoms, bands at 2 k-points): 15 s (12 k-points) and 33 s (24 k-points) on 16 vCPUs (AMD EPYC).", "HSE06+SOC single point with band energies (24 atoms, 12 k-points, bands at 2 k-points): 78 s on 32 vCPUs (AMD EPYC).", "Together these used 54 vCPU-minutes."]}}